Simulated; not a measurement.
{"formula": "NaI", "space_group": "Fm-3m", "property": "the optical frequencies, with the atoms that move in each", "method": {"name": "lattice dynamics at Γ, starting from the crystal as relaxed in BEEF-vdW", "program": "VASP 6.6.1", "run_in": "BEEF-vdW", "as_run": ["VASP calculated the vibrations at Γ from displacements in BEEF-vdW, for the relaxed crystal."], "in_general": "The harmonic frequencies at the zone centre of the primitive cell are calculated in the ground state's own method and magnetic order, for a metal or an insulator. They leave out the longitudinal shift, anharmonicity and the rest of the zone, so they can't show that a crystal is stable. Against 15 or more crystals' measurements, r²SCAN's and HSE06's highest frequency was typically 2 or 3% off, more if soft. Our DFT code gives the force constants, or VASP the forces on displaced atoms, from which our own scripts take them. The scripts impose the crystal's symmetry and the acoustic sum rule, and find the modes."}, "notes": ["VASP calculated the vibrations at Γ from displacements in BEEF-vdW, for the relaxed crystal."], "structure": {"cell": {"a": 6.537}, "sites": [["Na", "4a", 0, 0, 0], ["I", "4b", 0.5, 0.5, 0.5]], "relaxed_in": "BEEF-vdW", "starting_structure": "a measured one from the Crystallography Open Database"}, "values": {"lowest_optical_vibration_at_Γ_in_cm⁻¹": 110, "highest_vibration_at_Γ_without_the_longitudinal_shift_in_cm⁻¹": 110}, "notes_on_the_results": {"notes": ["Optical vibrations at Γ in cm⁻¹: 110 (×3). Its kinetic energy is 85% Na and 15% I. In a polar crystal these are the transverse frequencies.", "Each element's frequency in cm⁻¹, if one of its atoms moved in every primitive cell, all in step, with the other atoms held, as a root mean square over sites and directions: Na 102 and I 43. The root mean square of all the frequencies at Γ, with the three acoustic ones as zero, is 78 cm⁻¹."]}, "run_times": {"this_calculation": ["VASP, BEEF-vdW forces in one displaced cell for Γ phonons, 2 runs (2 atoms, 5×5×5 k-mesh): 26 to 29 s each on 16 vCPUs (Intel Xeon)."]}}